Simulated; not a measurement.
{"series": "H that takes the H off one passivated site (at H131, a dangling bond on N, backed by two Si) in a stack of nitrided SiO₂ on Si(110), by that H", "what_changes": "that H", "about": "These values are gathered from the members' own records, and the series may have further members that aren't given here. A pair of members is compared in the methods that have both. The methods disagree on it if two put it in opposite orders, each by more than any stated margin, and it's otherwise too close to tell if one is within that margin. Signs are counted likewise. A percentage is null where the mean size is within the margin. Agreement between methods doesn't show that they're right.", "quantities": [{"quantity": "the barrier from the start, in eV", "methods_and_checks": ["Plane-wave PAW DFT, with waves that fade out about a cutoff of 510 eV and end at 561, the one k-point (¼, ¼, ¼) and 0.01 eV of Gaussian smearing. A learned potential proposed each route, and r²SCAN and HSE06 each relaxed its ends and its elastic band, unless a member's note says otherwise. The other hybrids are single points on HSE06's path, and the other functionals on r²SCAN's. Each member has its own lowest route, so the partner atoms can differ, as well as what the series changes. A route has a start and an end. Each is this route's own local minimum, with the reactants or the products side by side, and their lowest form can lie well under it. A site alone was relaxed once from the clean stack's structure, with no search for lower forms. Against 10 measured activation energies of H₂'s reaction with dangling bonds and of the H's loss, with zero-point terms, HSE06 was 0.35 eV off on average (16% of their size). That missed our marks, but beat predicting no change between like cases. The others' mean misses were: HISS 0.36 eV (17%), r²SCAN 0.39 eV (18%). At the Si and Ge of a channel, its barriers counted from H₂ in the gas were on average 0.33 eV too low (21%), and its energies to free an H atom 0.48 eV too high (18%). Some of the measured barriers count from H₂ dissolved in the oxide, which could move that first error by 0.1 eV (6%) either way. Those are all in Si, SiGe, SiC or SiO₂, and no other material's, passivant's or step's energy was checked."], "members": [{"member": "H in a bond of the channel, with the charge +1", "note": "The step is N–H + H in a bond of the channel → bare N + H₂, in a cell of charge +1. In HSE06 N130 doesn't end bare, but bonded to Si1 too. "}, {"member": "H in a bond of the channel, with the charge −1", "note": "The step is N–H + H in a bond of the channel → bare N + H₂, in a cell of charge −1. In HSE06 and r²SCAN H237 starts on Si4 alone, and not midway in a bond.", "HSE06": 1.3, "HISS": 1.4, "r²SCAN": 1.22}]}, {"quantity": "the reverse barrier, in eV", "methods_and_checks": ["Plane-wave PAW DFT, with waves that fade out about a cutoff of 510 eV and end at 561, the one k-point (¼, ¼, ¼) and 0.01 eV of Gaussian smearing. A learned potential proposed each route, and r²SCAN and HSE06 each relaxed its ends and its elastic band, unless a member's note says otherwise. The other hybrids are single points on HSE06's path, and the other functionals on r²SCAN's. Each member has its own lowest route, so the partner atoms can differ, as well as what the series changes. A route has a start and an end. Each is this route's own local minimum, with the reactants or the products side by side, and their lowest form can lie well under it. A site alone was relaxed once from the clean stack's structure, with no search for lower forms. Against 10 measured activation energies of H₂'s reaction with dangling bonds and of the H's loss, with zero-point terms, HSE06 was 0.35 eV off on average (16% of their size). That missed our marks, but beat predicting no change between like cases. The others' mean misses were: HISS 0.36 eV (17%), r²SCAN 0.39 eV (18%). At the Si and Ge of a channel, its barriers counted from H₂ in the gas were on average 0.33 eV too low (21%), and its energies to free an H atom 0.48 eV too high (18%). Some of the measured barriers count from H₂ dissolved in the oxide, which could move that first error by 0.1 eV (6%) either way. Those are all in Si, SiGe, SiC or SiO₂, and no other material's, passivant's or step's energy was checked."], "members": [{"member": "H in a bond of the channel, with the charge +1", "note": "The step is N–H + H in a bond of the channel → bare N + H₂, in a cell of charge +1. In HSE06 N130 doesn't end bare, but bonded to Si1 too. ", "HSE06": 1.8, "HISS": 2.01, "r²SCAN": 1.8}, {"member": "H in a bond of the channel, with the charge −1", "note": "The step is N–H + H in a bond of the channel → bare N + H₂, in a cell of charge −1. In HSE06 and r²SCAN H237 starts on Si4 alone, and not midway in a bond.", "HSE06": 0.68, "HISS": 0.76, "r²SCAN": 0.71}], "agreement": {"margin": 0.05, "all methods": {"on_each_member's_sign": {"agree": 2, "disagree": 0}, "on_each_pair's_order": {"agree": 1, "disagree": 0}}, "HISS against HSE06": {"on_each_member's_sign": {"agree": 2, "disagree": 0}, "on_each_pair's_order": {"agree": 1, "disagree": 0}, "mean_difference": 0.145, "mean_absolute_difference_as_percent_of_the_mean_size": 11.7, "mean_absolute_difference_in_changes_between_members_as_percent_of_their_mean_size": 11.6}, "r²SCAN against HSE06": {"on_each_member's_sign": {"agree": 2, "disagree": 0}, "on_each_pair's_order": {"agree": 1, "disagree": 0}, "mean_difference": 0.015, "mean_absolute_difference_as_percent_of_the_mean_size": 1.2, "mean_absolute_difference_in_changes_between_members_as_percent_of_their_mean_size": 2.7}}}, {"quantity": "the reaction energy, in eV", "methods_and_checks": ["Plane-wave PAW DFT, with waves that fade out about a cutoff of 510 eV and end at 561, the one k-point (¼, ¼, ¼) and 0.01 eV of Gaussian smearing. A learned potential proposed each route, and r²SCAN and HSE06 each relaxed its ends and its elastic band, unless a member's note says otherwise. The other hybrids are single points on HSE06's path, and the other functionals on r²SCAN's. Each member has its own lowest route, so the partner atoms can differ, as well as what the series changes. A route has a start and an end. Each is this route's own local minimum, with the reactants or the products side by side, and their lowest form can lie well under it. A site alone was relaxed once from the clean stack's structure, with no search for lower forms. Against 10 measured activation energies of H₂'s reaction with dangling bonds and of the H's loss, with zero-point terms, HSE06 was 0.35 eV off on average (16% of their size). That missed our marks, but beat predicting no change between like cases. The others' mean misses were: HISS 0.36 eV (17%), r²SCAN 0.39 eV (18%). At the Si and Ge of a channel, its barriers counted from H₂ in the gas were on average 0.33 eV too low (21%), and its energies to free an H atom 0.48 eV too high (18%). Some of the measured barriers count from H₂ dissolved in the oxide, which could move that first error by 0.1 eV (6%) either way. Those are all in Si, SiGe, SiC or SiO₂, and no other material's, passivant's or step's energy was checked."], "members": [{"member": "H in a bond of the channel, with the charge +1", "note": "The step is N–H + H in a bond of the channel → bare N + H₂, in a cell of charge +1. In HSE06 N130 doesn't end bare, but bonded to Si1 too. ", "HSE06": 0.55, "HISS": 0.67, "r²SCAN": 0.4}, {"member": "H in a bond of the channel, with the charge −1", "note": "The step is N–H + H in a bond of the channel → bare N + H₂, in a cell of charge −1. In HSE06 and r²SCAN H237 starts on Si4 alone, and not midway in a bond.", "HSE06": 0.62, "HISS": 0.64, "r²SCAN": 0.51}], "agreement": {"margin": 0.05, "all methods": {"on_each_member's_sign": {"agree": 2, "disagree": 0}, "on_each_pair's_order": {"agree": 0, "disagree": 0, "too_close_to_tell": 1}}, "HISS against HSE06": {"on_each_member's_sign": {"agree": 2, "disagree": 0}, "on_each_pair's_order": {"agree": 0, "disagree": 0, "too_close_to_tell": 1}, "mean_difference": 0.07, "mean_absolute_difference_as_percent_of_the_mean_size": 12.0, "mean_absolute_difference_in_changes_between_members_as_percent_of_their_mean_size": 142.9}, "r²SCAN against HSE06": {"on_each_member's_sign": {"agree": 2, "disagree": 0}, "on_each_pair's_order": {"agree": 1, "disagree": 0}, "mean_difference": -0.13, "mean_absolute_difference_as_percent_of_the_mean_size": 22.2, "mean_absolute_difference_in_changes_between_members_as_percent_of_their_mean_size": 57.1}}}]}